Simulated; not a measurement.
{"formula": "BaS", "space_group": "Fm-3m", "property": "relaxed structure and ground state", "method": {"name": "BLYP", "program": "dft", "in_general": "The crystal is relaxed with density functional theory in a plane-wave PAW code, using BLYP, a GGA functional, with spin. DFT starts from a learned potential's guess (PET-MAD or PET-OMat) where that lies near the starting structure, and from the starting structure too where the guess goes far. A few collinear magnetic orders are tried wherever a moment survives, and the relaxation keeps the starting symmetry unless such an order lowers it. All this is at 0 K, for perfectly ordered crystals, without zero-point energy, spin–orbit coupling, a Hubbard U or long-range dispersion forces."}, "structure": {"cell": {"a": 6.536}, "sites": [["Ba", "4a", 0, 0, 0], ["S", "4b", 0.5, 0.5, 0.5]], "relaxed_in": "BLYP", "starting_structure": "a measured one from the Crystallography Open Database", "before_relaxation": {"space_group": "Fm-3m", "cell": {"a": 6.388}, "sites": [["Ba", "4a", 0, 0, 0], ["S", "4b", 0.5, 0.5, 0.5]]}}, "values": {"volume_Å3_per_atom": 34.9, "density_g_per_cm3": 4.03, "formation_energy_eV_per_atom": -2.25, "band_gap_eV": 2.37, "least_direct_gap_eV": 2.51, "magnetic_order": "none"}, "measured": ["Measured at an unlisted temperature: a = 6.388 Å (Wyckoff, Crystal Structures, volume 1, 1963; COD 9008600). The relaxed volume is 7.1% larger."], "notes_on_the_results": {"notes": ["Relaxed BaS: space group Fm-3m, 2 atoms in the primitive cell, 34.90 Å³ per atom, 4.03 g/cm³", "Neighbours: Ba has 6 S at 3.27 Å [BaS₆ octahedron]. S has 6 Ba at 3.27 Å.", "Formation energy: −2.250 eV per atom, from bcc Ba (space group Im-3m) and orthorhombic S₈ (space group Fddd).", "Magnetism: no moments survive from a start with parallel spins.", "Band gap (BLYP): 2.37 eV, indirect, from Γ to X. The least direct gap is 2.51 eV, at X."]}, "run_times": {"this_calculation": ["BLYP single point, 2 runs (2 atoms): 1 s (8×8×8 k-mesh) and 5 s (5×5×5 k-mesh, spin-polarised) on 4 vCPUs (Intel Xeon).", "BLYP relaxation (2 atoms, 5×5×5 k-mesh, 5 steps): 7 s on 4 vCPUs (Intel Xeon).", "BLYP single point with band energies, 3 runs (2 atoms, 5×5×5 k-mesh): from 1 s (bands at 47 k-points) to 2 s (bands at 6 k-points) on 4 vCPUs (Intel Xeon), summing to 5 s.", "Together these used 72 vCPU-seconds."]}}